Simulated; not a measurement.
{"series": "The ions of RuCp(CO)ₙ, in the gas", "what_changes": "the number of CO ligands, n", "about": "These values are gathered from the members' own records, and the series may have further members that aren't given here. A pair of members is compared in the methods that have both. The methods disagree on it if two put it in opposite orders, each by more than any stated margin, and it's otherwise too close to tell if one is within that margin. Signs are counted likewise. A percentage is null where the mean size is within the margin. Agreement between methods doesn't show that they're right.", "quantities": [{"quantity": "the vertical ionisation energy, in eV", "methods_and_checks": ["Single points in PySCF, in a triple-zeta basis with diffuse functions (quadruple zeta for CCSD(T)), on ωB97X-D3(BJ) structures, with a shared spin–orbit shift and, unless the value is vertical, zero-point energy. A member may never have been made. The check that follows covers only the members that are marked as within it. On 24 measured vertical ionisation energies of transition metals' compounds (d⁰ and d¹⁰ halides and oxides, metallocenes and two carbonyls), ωB97M-V is off by a mean of 0.22 eV (2.3%), which passes the limit of 5% that was set beforehand, as do its trends."], "members": [{"member": "RuCp", "note": "It's within the check.", "ωB97M-V": 5.72, "PBE0-D3(BJ)": 5.76, "r²SCAN-D4": 5.75, "B2GP-PLYP-D3(BJ)": 5.61, "CCSD(T)": 5.64}, {"member": "RuCp(CO)", "ωB97M-V": 6.59, "PBE0-D3(BJ)": 6.67, "r²SCAN-D4": 6.69, "B2GP-PLYP-D3(BJ)": 6.52, "CCSD(T)": 6.54}, {"member": "RuCp(CO)2", "ωB97M-V": 7.17, "PBE0-D3(BJ)": 7.25, "r²SCAN-D4": 7.28, "B2GP-PLYP-D3(BJ)": 7.18}], "agreement": {"margin": 0.05, "all methods": {"on_each_member's_sign": {"agree": 3, "disagree": 0}, "on_each_pair's_order": {"agree": 3, "disagree": 0}}, "PBE0-D3(BJ) against ωB97M-V": {"on_each_member's_sign": {"agree": 3, "disagree": 0}, "on_each_pair's_order": {"agree": 3, "disagree": 0}, "mean_difference": 0.0667, "mean_absolute_difference_as_percent_of_the_mean_size": 1.0, "mean_absolute_difference_in_changes_between_members_as_percent_of_their_mean_size": 2.8}, "r²SCAN-D4 against ωB97M-V": {"on_each_member's_sign": {"agree": 3, "disagree": 0}, "on_each_pair's_order": {"agree": 3, "disagree": 0}, "mean_difference": 0.08, "mean_absolute_difference_as_percent_of_the_mean_size": 1.2, "mean_absolute_difference_in_changes_between_members_as_percent_of_their_mean_size": 5.5}, "B2GP-PLYP-D3(BJ) against ωB97M-V": {"on_each_member's_sign": {"agree": 3, "disagree": 0}, "on_each_pair's_order": {"agree": 3, "disagree": 0}, "mean_difference": -0.0567, "mean_absolute_difference_as_percent_of_the_mean_size": 1.0, "mean_absolute_difference_in_changes_between_members_as_percent_of_their_mean_size": 8.3}, "CCSD(T) against ωB97M-V": {"on_each_member's_sign": {"agree": 2, "disagree": 0}, "on_each_pair's_order": {"agree": 1, "disagree": 0}, "mean_difference": -0.065, "mean_absolute_difference_as_percent_of_the_mean_size": 1.1, "mean_absolute_difference_in_changes_between_members_as_percent_of_their_mean_size": 3.4}}}, {"quantity": "the adiabatic ionisation energy, in eV", "methods_and_checks": ["Single points in PySCF, in a triple-zeta basis with diffuse functions (quadruple zeta for CCSD(T)), on ωB97X-D3(BJ) structures, with a shared spin–orbit shift and, unless the value is vertical, zero-point energy. A member may never have been made. Each ion has the lowest form that any start reached. Other isomers weren't searched for, and may lie lower. The check that follows covers only the members that are marked as within it. On 23 measured adiabatic ionisation energies of transition metals' compounds (small oxides, carbonyls, Cp compounds and three monofluorides), ωB97M-V is off by a mean of 0.22 eV (2.9%), which passes the limit of 5% that was set beforehand, as do its trends."], "members": [{"member": "RuCp", "ωB97M-V": 5.74, "PBE0-D3(BJ)": 5.73, "r²SCAN-D4": 5.74, "B2GP-PLYP-D3(BJ)": 5.6, "CCSD(T)": 5.65}, {"member": "RuCp(CO)", "ωB97M-V": 6.39, "PBE0-D3(BJ)": 6.5, "r²SCAN-D4": 6.59, "B2GP-PLYP-D3(BJ)": 6.37, "CCSD(T)": 6.37}, {"member": "RuCp(CO)2", "ωB97M-V": 6.78, "PBE0-D3(BJ)": 6.94, "r²SCAN-D4": 7.06, "B2GP-PLYP-D3(BJ)": 6.89}], "agreement": {"margin": 0.05, "all methods": {"on_each_member's_sign": {"agree": 3, "disagree": 0}, "on_each_pair's_order": {"agree": 3, "disagree": 0}}, "PBE0-D3(BJ) against ωB97M-V": {"on_each_member's_sign": {"agree": 3, "disagree": 0}, "on_each_pair's_order": {"agree": 3, "disagree": 0}, "mean_difference": 0.0867, "mean_absolute_difference_as_percent_of_the_mean_size": 1.5, "mean_absolute_difference_in_changes_between_members_as_percent_of_their_mean_size": 16.3}, "r²SCAN-D4 against ωB97M-V": {"on_each_member's_sign": {"agree": 3, "disagree": 0}, "on_each_pair's_order": {"agree": 3, "disagree": 0}, "mean_difference": 0.16, "mean_absolute_difference_as_percent_of_the_mean_size": 2.5, "mean_absolute_difference_in_changes_between_members_as_percent_of_their_mean_size": 26.9}, "B2GP-PLYP-D3(BJ) against ωB97M-V": {"on_each_member's_sign": {"agree": 3, "disagree": 0}, "on_each_pair's_order": {"agree": 3, "disagree": 0}, "mean_difference": -0.0167, "mean_absolute_difference_as_percent_of_the_mean_size": 1.4, "mean_absolute_difference_in_changes_between_members_as_percent_of_their_mean_size": 24.0}, "CCSD(T) against ωB97M-V": {"on_each_member's_sign": {"agree": 2, "disagree": 0}, "on_each_pair's_order": {"agree": 1, "disagree": 0}, "mean_difference": -0.055, "mean_absolute_difference_as_percent_of_the_mean_size": 0.9, "mean_absolute_difference_in_changes_between_members_as_percent_of_their_mean_size": 10.8}}}, {"quantity": "the adiabatic electron affinity, in eV", "methods_and_checks": ["Single points in PySCF, in a triple-zeta basis with diffuse functions (quadruple zeta for CCSD(T)), on ωB97X-D3(BJ) structures, with a shared spin–orbit shift and, unless the value is vertical, zero-point energy. A member may never have been made. Each ion has the lowest form that any start reached. Other isomers weren't searched for, and may lie lower. The check that follows covers only the members that are marked as within it. On 36 measured adiabatic electron affinities of transition metals' compounds (mostly oxides and carbonyls, with only two halides), ωB97M-V is off by a mean of 0.20 eV (9.8%), which passes the limit of 12% that was set beforehand, as do its trends."], "members": [{"member": "RuCp", "note": "The methods disagree on the spin of RuCp⁻: in CCSD(T) the triplet, at the neutral's structure, is 0.06 eV below the relaxed quintet that is given, in electronic energy. The methods disagree on the spin of RuCp⁻: the triplet is lower in B2GP-PLYP-D3(BJ), by up to 0.09 eV. The relaxed RuCp⁻ is taken as the quintet in every method.", "ωB97M-V": 0.48, "r²SCAN-D4": 0.7, "B2GP-PLYP-D3(BJ)": 0.39}, {"member": "RuCp(CO)", "ωB97M-V": 1.09, "PBE0-D3(BJ)": 1.2, "r²SCAN-D4": 1.34, "B2GP-PLYP-D3(BJ)": 1.39, "CCSD(T)": 1.29}, {"member": "RuCp(CO)2", "ωB97M-V": 1.72, "PBE0-D3(BJ)": 1.77, "r²SCAN-D4": 1.86, "B2GP-PLYP-D3(BJ)": 2.15}]}, {"quantity": "the peak of the total cross section for ionisation by electrons, in Å²", "methods_and_checks": ["The binary-encounter-Bethe (BEB) model, on PySCF's Hartree–Fock orbitals with its threshold moved to DFT's ionisation energy, or on G₀W₀'s levels from ωB97X-D3(BJ). Both have core potentials beyond Ne. On 1 measured peak cross section of a transition metal's compound, BEB on Hartree–Fock's levels is off by 0.30 Å² (2.0%), but that is too few to judge."], "members": [{"member": "RuCp", "BEB on Hartree–Fock's levels": 17.9, "BEB on G₀W₀'s levels": 21.7}, {"member": "RuCp(CO)", "BEB on Hartree–Fock's levels": 18.9, "BEB on G₀W₀'s levels": 22.6}, {"member": "RuCp(CO)2", "BEB on Hartree–Fock's levels": 20.3, "BEB on G₀W₀'s levels": 24.1}], "agreement": {"BEB on G₀W₀'s levels against BEB on Hartree–Fock's levels": {"on_each_member's_sign": {"agree": 3, "disagree": 0}, "on_each_pair's_order": {"agree": 3, "disagree": 0}, "mean_difference": 3.77, "mean_absolute_difference_as_percent_of_the_mean_size": 19.8, "mean_absolute_difference_in_changes_between_members_as_percent_of_their_mean_size": 4.2}}}, {"quantity": "the mean static electronic polarisability, in Å³", "methods_and_checks": ["ωB97M-V without its VV10 term, in PySCF, with all electrons in x2c-TZVPPall and diffuse functions. The polarisability is the electronic part alone, from the dipole in small static fields. The check that follows covers only the members that are marked as within it. On 16 measured polarisabilities (of hydrides, halides, three metallocenes and OsO4), ωB97M-V is off by a mean of 0.31 Å³ (3.6%), which passes the limit of 6% that was set beforehand, as do its trends."], "members": [{"member": "RuCp", "ωB97M-V": 13.5}, {"member": "RuCp(CO)", "ωB97M-V": 15.6}, {"member": "RuCp(CO)2", "ωB97M-V": 17.5}]}]}